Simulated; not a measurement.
{"formula": "MgV8O20", "space_group": "Pm", "property": "one free layer's structure and bands, and the energy to peel it off the crystal", "method": {"name": "r²SCAN+U+rVV10 (U = 1 eV on V), with HSE06 for the gap that is marked so", "program": "dft", "known_error": "Layers with moments or a Hubbard U are all but untested against measurement, and in our tests of r²SCAN+rVV10 on others its exfoliation energies lay within the wide scatter of measurements for three crystals and 35% under the one measurement for a fourth, the gaps of 11 monolayers were on average a fifth narrower than tunnelling spectra give on a substrate (which itself narrows them), and the ionisation energies of three dichalcogenides were within 0.15 eV of the usual values on a substrate, so that with the narrow gaps their affinities came out 0.4 to 0.6 eV too large, while wide-gap BN's ionisation energy was 1.5 eV too small. Those tests were all without HSE06."}, "notes": ["Those differ slightly, which adds to the error of any difference between the runs, and can by itself fail a check.", "X lies along the layer's a, and Y along its b.", "The layer's gap and levels depend on the Hubbard U, and on the program: in our tests on three such layers, two programs' gaps differed by 0.03 to 0.5 eV.", "The layer's values leave out spin–orbit coupling.", "The free layer keeps the order of spins that it has within the crystal, and no other was tried.", "The layer was relaxed with about 14 Å of vacuum between its images, keeping its symmetry, and wasn't tested for distortions or unstable vibrations. Its cell is converged to about 0.3% by its stress, with any steps made between relaxations in fixed cells.", "The space group and the ground state are the bulk crystal's, as are the sizes of the errors in the later notes, though their warnings about the method hold for the layer too.", "The remaining notes are on the crystal's structure and ground state.", "r²SCAN+U+rVV10 can choose the wrong magnetic order, or give one to a crystal that really has none.", "A U can give moments to a compound with one d electron that really has none, as it does the metal SrVO₃, and VO₂, whose ions really pair."], "caution": "Some of these results are doubtful; see the notes after them.", "values": {"exfoliation_energy_meV_per_Å2": 27.2, "exfoliation_energy_meV_per_atom": 33, "layer_band_gap_eV": 0.23, "layer_gap_is_direct": false, "layer_least_direct_gap_within_one_spin_eV": 0.54, "layer_valence_top_at": "X", "layer_conduction_bottom_at": "Y", "layer_band_gap_hse06_eV": 1.34, "layer_ionisation_energy_eV": 7.04, "layer_electron_affinity_eV": 6.81, "layer_magnetic_order": "ferromagnetic", "layer_net_moment_μB_per_formula_unit": 2.0, "layer_thickness_between_outermost_nuclei_Å": 10.17, "layer_strain_when_freed_percent": {"least": -0.6, "greatest": -0.2}, "layer_spacing_in_the_crystal_Å": 10.16, "shortest_contact_between_layers_Å": 2.53}, "structure": {"free_layer": {"layer_group_in_its_standard_setting": "pm11", "cell": {"a": 3.558, "b": 9.756, "gamma": 90.0}, "columns": ["element", "x", "y", "height_Å", "moment_within_its_sphere_μB"], "atoms": [["Mg", 0.0, 0.007, 0.384, 0.0], ["V", 0.0, 0.9336, -3.675, 0.02], ["V", 0.0, 0.2285, -2.51, 0.01], ["V", 0.5, 0.4866, -2.288, 0.13], ["V", 0.5, 0.7994, -1.591, 0.66], ["V", 0.5, 0.2927, 1.63, 0.07], ["V", 0.0, 0.7342, 2.869, 0.01], ["V", 0.5, 0.9889, 2.873, 0.65], ["V", 0.0, 0.4295, 3.734, 0.0], ["O", 0.0, 0.8656, -5.083, 0.0], ["O", 0.0, 0.1202, -3.895, 0.0], ["O", 0.5, 0.564, -3.668, -0.02], ["O", 0.5, 0.9312, -3.087, -0.01], ["O", 0.5, 0.2788, -2.7, 0.0], ["O", 0.0, 0.7951, -2.249, -0.01], ["O", 0.0, 0.4221, -2.08, 0.0], ["O", 0.0, 0.1275, -1.212, 0.0], ["O", 0.5, 0.6185, -1.129, -0.07], ["O", 0.5, 0.8962, -0.197, -0.06], ["O", 0.5, 0.3631, 0.21, -0.01], ["O", 0.5, 0.1118, 1.313, -0.03], ["O", 0.0, 0.6488, 1.535, 0.0], ["O", 0.0, 0.2939, 2.23, -0.01], ["O", 0.0, 0.9313, 2.276, 0.01], ["O", 0.5, 0.4277, 3.091, 0.0], ["O", 0.5, 0.7882, 3.226, 0.0], ["O", 0.5, 0.0851, 4.137, -0.11], ["O", 0.0, 0.6078, 4.153, 0.0], ["O", 0.0, 0.3502, 5.083, 0.0]], "relaxed_in": "r²SCAN+U+rVV10 (U = 1 eV on V)"}, "bulk_crystal": {"cell": {"a": 9.811, "b": 3.564, "c": 10.162, "beta": 89.81}, "sites": [["Mg", "1a", -0.0003, 0, 0.0032], ["V", "1a", 0.0807, 0, 0.3972], ["V", "1a", 0.272, 0, 0.7559], ["V", "1a", 0.5815, 0, 0.6663], ["V", "1a", 0.7776, 0, 0.2873], ["V", "1b", 0.0189, 0.5, 0.7592], ["V", "1b", 0.2131, 0.5, 0.1915], ["V", "1b", 0.5223, 0.5, 0.2603], ["V", "1b", 0.7178, 0.5, 0.8741], ["O", "1a", 0.0733, 0, 0.8171], ["O", "1a", 0.1445, 0, 0.5403], ["O", "1a", 0.2166, 0, 0.2552], ["O", "1a", 0.3526, 0, 0.8894], ["O", "1a", 0.4058, 0, 0.6348], ["O", "1a", 0.5857, 0, 0.2395], ["O", "1a", 0.6537, 0, 0.5278], ["O", "1a", 0.716, 0, 0.8148], ["O", "1a", 0.872, 0, 0.1551], ["O", "1a", 0.9005, 0, 0.4138], ["O", "1b", 0.0867, 0.5, 0.3418], ["O", "1b", 0.1113, 0.5, 0.0584], ["O", "1b", 0.2198, 0.5, 0.7297], ["O", "1b", 0.3925, 0.5, 0.1448], ["O", "1b", 0.441, 0.5, 0.3945], ["O", "1b", 0.5867, 0.5, 0.7277], ["O", "1b", 0.6436, 0.5, 0.0118], ["O", "1b", 0.7287, 0.5, 0.3062], ["O", "1b", 0.8964, 0.5, 0.9117], ["O", "1b", 0.9158, 0.5, 0.6401]], "relaxed_in": "r²SCAN+U+rVV10 (U = 1 eV on V)", "starting_structure": "a calculated one from the Materials Project"}}, "ground_state": {"method": "r²SCAN+U+rVV10", "program": "dft", "energy_above_hull_meV_per_atom": 48, "magnetic_order": "ferromagnetic", "kind_of_order_is_decided_in_this_method": false}, "notes_on_the_results": {"notes": ["Where the edges lie is less sure than the gap, since other valleys may come close.", "In HSE06, by the DFT code, at the same positions and without spin–orbit coupling, the layer's gap is 1.34 eV. The crystal's gap in HSE06 is 0.98 eV.", "Its electrons with a Hubbard U keep the orbitals that they fill in the crystal.", "The shortest contact between the crystal's layers is V–O, which may be partly a chemical bond, unlike those in the van der Waals crystals of our tests.", "The longer bonds between the layers would make the crystal count as three-dimensional if all were about 0.1 Å shorter, so calling it layered says little about how firmly the layers hold.", "The remaining notes are on the crystal's structure and ground state.", "The magnetic order is undecided, since the lowest states are too close to rank with confidence.", "The ground state's Fermi level lies about 0.6 eV above a gap of about 1.5 eV, with 2 electrons between them for every 29 atoms.", "The crystal comes out as a metal with its U, which suits insulators: a U favours moments, and an order of charges or orbitals that would open a gap can be missed."]}, "run_times": {"this_property": ["r²SCAN+U+rVV10 single point, 5 runs (29 atoms, spin-polarised): from 62 s (36 k-points, cell with vacuum) to 5.5 min (672 k-points) on 16 vCPUs (AMD EPYC), summing to 17 min.", "r²SCAN+U+rVV10 single point, 4 runs (29 atoms, 672 k-points, spin-polarised): 2.7 to 6.1 min each on 32 vCPUs (AMD EPYC), summing to 20 min.", "r²SCAN+U+rVV10 relaxation in a fixed cell, 4 runs (29 atoms, 96 k-points, spin-polarised, cell with vacuum): from 4.7 min (7 steps) to 7.6 min (10 steps) on 16 vCPUs (AMD EPYC), summing to 23 min.", "r²SCAN+U+rVV10 single point with band energies, 2 runs (29 atoms, 36 k-points, spin-polarised, cell with vacuum): 2.4 min (bands at 69 k-points) and 4.5 min (bands at 65 k-points) on 16 vCPUs (AMD EPYC).", "HSE06 single point with band energies (29 atoms, 10 k-points, bands at 6 k-points, spin-polarised, cell with vacuum): 2.8 min on 32 vCPUs (AMD EPYC).", "HSE06 single point with band energies (29 atoms, 48 k-points, bands at 3 k-points, spin-polarised): 2.9 min on 16 vCPUs (AMD EPYC).", "PBEsol+U single point, 2 runs (29 atoms, 6 k-points, spin-polarised): 13 to 14 s each on 4 vCPUs (AMD EPYC).", "PBEsol+U search for the lowest filling of the orbitals (29 atoms, 6 k-points, spin-polarised, light settings): 42 s on 4 vCPUs (AMD EPYC).", "HSE06 single point with band energies (29 atoms, 48 k-points, bands at 3 k-points, spin-polarised): 6.6 min on 32 vCPUs (AMD EPYC).", "Together these used 29 vCPU-hours."]}}